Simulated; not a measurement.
{"formula": "Tl2CuHgBr6", "space_group": "C2/m", "property": "orbital make-up of the electronic states", "method": {"name": "r²SCAN+U+rVV10 (U = 3 eV on Cu), with Löwdin's projections of the states", "program": "our DFT code", "known_error": "In our tests on eleven compounds of Cr to Ni, VASP's U, which acts on other orbitals than our DFT code's, gave the d states 1 to 9 points more of the valence edge, in one made the lowest empty state another band's, and moved the d states' centre up by up to 0.4 eV and the anion's p down by up to 0.6 in the five where those were compared, while another choice of orbitals often changes a share by 10 to 60% of itself."}, "notes": ["Our DFT code projects the states on free atoms' orbitals, made orthogonal by Löwdin's method, and our own script averages over energy, so counts and shares are approximate.", "A shell's centre is the mean energy of the middle 80% of its filled states, over all its element's atoms, and its marks are the means around their 10% and 90% points. Its count includes its share of the bonds, so a formally empty shell has one too.", "Energies are from the valence-band top, and states are counted down to −12 eV, or −17 for Tl 6s, Tl 6p, Hg 5d and Br 4p. A shell may have gaps between its marks, so its centre is a mean and needn't be a level. Weight in a distant band can pull a mark far out, and the centre too.", "The U lowers the filled states of the shell that it acts on and raises the empty ones, so these figures depend on its size.", "The shares of the highest filled and the lowest empty state are means over any states that are degenerate with them. Those within 0.3 eV can differ, since a flatter band nearby can outweigh that state.", "The rest of the states lies in shells that aren't named, such as most elements' outer s, or in no orbital, as between the atoms. Most metals' empty p shells aren't projected on, so their neighbours' counts and shares take in part of that weight.", "These states are calculated without spin–orbit coupling, which would split Br 4p, Hg 5d and Tl 6p.", "The remaining notes are on the crystal's structure and ground state.", "In our tests on five chlorides and bromides, the gap in r²SCAN with a U was up to 1.5 eV too narrow.", "r²SCAN+U+rVV10 can choose the wrong magnetic order, or give one to a crystal that really has none.", "Where Cu is beyond divalent, the gap and the moments can be false: r²SCAN with a U gave both to LaCuO₃, whose films are paramagnetic metals (Wang et al., arXiv:2504.07369, 2025)."], "caution": "The crystal's structure or ground state is in some doubt; see the notes after the results.", "values": {"filled_shells": {"Tl 6s": {"electrons_per_atom": 2.0, "centre_eV": -3.44, "lower_mark_eV": -4.7, "upper_mark_eV": -0.6}, "Tl 6p": {"electrons_per_atom": 0.8, "centre_eV": null, "lower_mark_eV": null, "upper_mark_eV": -1.1}, "Cu 3d": {"electrons_per_atom": 9.5, "centre_eV": -3.43, "lower_mark_eV": -4.6, "upper_mark_eV": -1.9}, "Hg 5d": {"electrons_per_atom": 9.9, "centre_eV": -6.3, "lower_mark_eV": -6.9, "upper_mark_eV": -5.2}, "Br 4p": {"electrons_per_atom": 5.4, "centre_eV": -1.91, "lower_mark_eV": -4.3, "upper_mark_eV": -0.6}}, "shares_within_0.3_eV_of_the_valence_band_top_percent": {"Br 4p": 83, "Cu 3d": 10, "Tl 6s": 3, "Hg 5d": 2, "the rest": 1}, "shares_within_0.3_eV_of_the_conduction_band_bottom_percent": {"Br 4p": 56, "Cu 3d": 39, "Hg 5d": 1, "Tl 6p": 1, "the rest": 3}, "shares_of_the_highest_filled_state_percent": {"Br 4p": 85, "Cu 3d": 9, "Hg 5d": 3, "Tl 6s": 1, "the rest": 1}, "shares_of_the_lowest_empty_state_percent": {"Br 4p": 55, "Cu 3d": 39, "Hg 5d": 1, "Tl 6p": 1, "the rest": 4}}, "structure": {"cell": {"a": 12.026, "b": 7.21, "c": 8.171, "beta": 120.27}, "sites": [["Tl", "4i", 0.2805, 0, 0.7929], ["Cu", "2a", 0, 0, 0], ["Hg", "2d", 0, 0.5, 0.5], ["Br", "4i", 0.2634, 0, 0.3609], ["Br", "8j", 0.0507, 0.2371, 0.8359]], "relaxed_in": "r²SCAN+U+rVV10 (U = 3 eV on Cu)", "starting_structure": "a calculated one from the Alexandria database"}, "ground_state": {"method": "r²SCAN+U+rVV10", "program": "our DFT code", "energy_above_hull_meV_per_atom": 28, "magnetic_order": "antiferromagnetic"}, "notes_on_the_results": {"notes": ["Part of Tl 6p lies far down, among the s bands, which pull its lower mark down to −14.5 eV, and can pull its centre too, which comes out at −4.29 eV, so neither is given as a value.", "The remaining notes are on the crystal's structure and ground state.", "The electrons with a U may settle in several states, and this is the lowest that a search found in this cell."]}, "run_times": {"this_property": ["Our DFT code, r²SCAN+U+rVV10 single point with density of states (20 atoms, 60 k-points, 360-point k-mesh for the density of states, spin-polarised): 3.0 min on 16 vCPUs (Intel Xeon)."]}}